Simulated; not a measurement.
{"formula": "Sr2Pd15Au2", "space_group": "R-3m", "property": "Mössbauer parameters", "of": {"nucleus": "197Au"}, "method": {"name": "r²SCAN", "program": "dft", "known_error": "Those of linear gold(I) were 11 to 38% too small, and those of square-planar gold(III) up to 1.9 mm/s off, most of all where the measured one is near zero."}, "notes": ["Spin–orbit coupling is left out, which can move the gradients at and beside Au. In our tests it moved some heavy elements' by next to nothing, and Bi's in Bi₂Se₃ by over half."], "structure": {"cell": {"a": 9.226, "c": 13.493}, "sites": [["Sr", "6c", 0, 0, 0.3417], ["Pd", "9d", 0.5, 0, 0.5], ["Pd", "18f", 0.2994, 0, 0], ["Pd", "18h", 0.1653, 0.8347, 0.4882], ["Au", "6c", 0, 0, 0.1019]], "relaxed_in": "r²SCAN", "starting_structure": "a calculated one from the Alexandria database"}, "values": {"sites": {"Au": {"isomer_shift_mm_per_s": null, "quadrupole_splitting_mm_per_s": 0.91, "Vzz_1e21_V_per_m2": 8.54, "asymmetry": 0, "Vzz_axis": "along c (towards a neighbouring Au)"}}}, "ground_state": {"method": "r²SCAN", "program": "dft", "energy_above_hull_meV_per_atom": 37, "magnetic_order": "none"}, "notes_on_the_results": {"notes": ["The parameters are for atoms at rest. Velocities are for the γ ray of 77.3 keV. The splitting has the sign of eQVzz, for the ground level's tabulated quadrupole moment Q of +547 mb (Stone, IAEA, INDC(NDS)-0833, 2021).", "At Au the isomer shift comes out as +0.24 mm/s.", "By Löwdin's projections in the DFT code, Au's d orbitals hold 9.74 electrons, and dxy + dx²−y² − (dxz + dyz)/2 − dz² is −0.03, with z along the axis of Vzz. These counts move charge from anions to cations, so they compare only between sites with like neighbours, and to about 0.03 electron. A positive imbalance makes Vzz more positive, but uneven p orbitals, which aren't counted, often outweigh it.", "The isomer shift is against a source in Pt, from the density at the nucleus by a straight line that is fitted to the measured shifts of 12 sites. It misses those by nearly a fifth of their range, so the shift isn't given as a value."]}, "run_times": {"this_property": ["r²SCAN single point with electric field gradients (19 atoms, 9×9×9 k-mesh): 11 min on 4 vCPUs (Intel Xeon).", "r²SCAN single point with electric field gradients on a coarser k-mesh as a check (19 atoms, 7×7×7 k-mesh): 68 s on 4 vCPUs (Intel Xeon).", "r²SCAN single point (19 atoms, 7×7×7 k-mesh): 28 s on 16 vCPUs (Intel Xeon).", "Together these used 56 vCPU-minutes."]}}